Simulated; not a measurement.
{"formula": "C11H13FO4", "space_group": "C2", "property": "Bader charges", "method": {"name": "r²SCAN+rVV10, with Bader's analysis of the density", "program": "our DFT code", "known_error": "In our tests on over 100 crystals, our DFT code's and VASP's mean charges of an element differed by 0.01 e in the median, and by about 0.3 e at most, in perchlorates, where our DFT code's match a calculation with all the electrons."}, "notes": ["Sites are numbered by element in the order of the structure's list, and are given only where an element's atoms differ by 0.05 e or more.", "A Bader charge is not an oxidation state: in a salt it's usually smaller, and in an alloy it also counts how the atoms share the space.", "Our own script averages the atoms' charges, and gives any maximum of the density on a bond between two like atoms of a non-metal or metalloid to those atoms.", "The remaining notes are on the crystal's structure and ground state.", "In a crystal of molecules, the gap in r²SCAN+rVV10 was typically 35 to 45% narrower than by G₀W₀ in our tests."], "values": {"mean_charges_e": {"C": 0.26, "H": 0.19, "O": -1.17, "F": -0.7}, "charges_of_unlike_sites_e": {"C1": 0.0, "C2": 0.44, "C3": 0.49, "C4": -0.03, "C5": 0.52, "C6": 0.01, "C7": 0.52, "C8": 0.49, "C9": 0.52, "C10": -0.02, "C11": -0.03, "H1": 0.62, "H2": 0.09, "H3": 0.64, "H4": 0.05, "H5": 0.05, "H6": 0.03, "H7": 0.63, "H8": 0.04, "H9": 0.04, "H10": 0.09, "H11": 0.08, "H12": 0.05, "H13": 0.06, "O1": -1.19, "O2": -1.19, "O3": -1.19, "O4": -1.09}, "mean_basin_volumes_Å3": {"C": 8.7, "H": 5.3, "O": 15.2, "F": 14.8}}, "structure": {"cell": {"a": 13.048, "b": 5.018, "c": 15.247, "beta": 101.68}, "sites": [["C", "4c", 0.0418, 0, 0.3972], ["C", "4c", 0.0655, 0.8098, 0.3388], ["C", "4c", 0.0997, 0.2188, 0.8334], ["C", "4c", 0.1198, 0.1783, 0.4354], ["C", "4c", 0.1513, 0.7087, 0.1497], ["C", "4c", 0.1625, 0.7889, 0.3151], ["C", "4c", 0.1803, 0.5936, 0.2451], ["C", "4c", 0.1819, 0.0083, 0.8296], ["C", "4c", 0.2185, 0.5398, 0.0996], ["C", "4c", 0.2186, 0.1617, 0.4146], ["C", "4c", 0.2393, 0.9699, 0.3547], ["H", "4c", 0.0206, 0.5222, 0.0996], ["H", "4c", 0.0367, 1.0075, 0.5897], ["H", "4c", 0.0186, 0.0262, 0.9092], ["H", "4c", 0.0382, 0.2042, 0.7731], ["H", "4c", 0.1035, 0.3313, 0.4809], ["H", "4c", 0.1344, 0.4171, 0.8348], ["H", "4c", 0.1303, 0.2794, 0.0189], ["H", "4c", 0.1356, 0.4099, 0.249], ["H", "4c", 0.1483, 0.8105, 0.8345], ["H", "4c", 0.1765, 0.9161, 0.1508], ["H", "4c", 0.1842, 0.4593, 0.6625], ["H", "4c", 0.2325, 0.6389, 0.0391], ["H", "4c", 0.2209, 0.8014, 0.5558], ["O", "4c", 0.0435, 0.707, 0.1111], ["O", "4c", 0.0559, 0.197, 0.912], ["O", "4c", 0.1733, 0.2849, 0.0793], ["O", "4c", 0.211, 0.0334, 0.7437], ["F", "4c", 0.011, 0.6371, 0.6978]], "relaxed_in": "r²SCAN+rVV10", "starting_structure": "a measured one from the Crystallography Open Database"}, "ground_state": {"method": "r²SCAN+rVV10", "program": "our DFT code", "energy_above_hull_meV_per_atom": 228, "magnetic_order": "none"}, "run_times": {"this_property": ["Our DFT code, r²SCAN+rVV10 single point with Bader charges (58 atoms, 96 k-points): 43 s on 16 vCPUs (AMD EPYC)."]}}